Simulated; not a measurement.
{"formula": "C3H9AlCl3P", "space_group": "P2_1/m", "property": "lattice thermal conductivity", "of": {"temperature_K": 600}, "method": {"name": "the phonons' Boltzmann equation with three-phonon, four-phonon and isotope scattering, and wave-like tunnelling between branches, on forces from r²SCAN+rVV10", "program": "The DFT code, phono3py 4.13 and FourPhonon 1.3, with our own scripts for the force constants", "known_error": "In our tests near 300 K, some in PBEsol, crystals that were too anharmonic for this method or had imaginary modes came out at 0.3 to 4 times the measured value."}, "notes": ["The crystal is taken as perfectly ordered, and any mixing of its elements on one kind of site, as in a solid solution, would usually lower the conductivity, and greatly if their masses differ widely.", "An element's sites are numbered in the order in which the structure lists them.", "Wavevectors q are in the reciprocal axes of the conventional cell.", "The remaining notes are on the crystal's structure and ground state.", "In a crystal of molecules, the gap in r²SCAN+rVV10 was typically 35 to 45% narrower than by G₀W₀ in our tests."], "caution": "Some of these results are doubtful; see the notes after them.", "structure": {"cell": {"a": 6.304, "b": 10.091, "c": 7.616, "beta": 113.31}, "sites": [["Al", "2e", 0.0873, 0.25, 0.0733], ["C", "2e", 0.7654, 0.25, 0.5761], ["C", "4f", 0.2011, 0.1072, 0.7021], ["P", "2e", 0.0599, 0.25, 0.7505], ["H", "2e", 0.7622, 0.25, 0.4318], ["H", "4f", 0.1201, 0.0167, 0.7237], ["H", "4f", 0.1905, 0.1114, 0.5555], ["H", "4f", 0.3236, 0.662, 0.405], ["H", "4f", 0.3819, 0.1066, 0.8013], ["Cl", "2e", 0.7485, 0.25, 0.0738], ["Cl", "4f", 0.2736, 0.0757, 0.2086]], "relaxed_in": "r²SCAN+rVV10", "starting_structure": "a calculated one from the Materials Project"}, "values": {"conductivity_W_per_m_K": null}, "ground_state": {"method": "r²SCAN+rVV10", "program": "dft", "energy_above_hull_meV_per_atom": 0, "magnetic_order": "none"}, "notes_on_the_results": {"notes": ["The conductivity isn't settled, since at 600 K the calculated widths of its phonons are on average 73.6% of their frequencies, counting none as over 100%, and we trust this perturbation theory only up to 8%. Without four-phonon scattering, whose calculated rates are unsure once they are so high, the mean width would be 9.1%. The fitted force constants give no imaginary phonon.", "Much of the heat would pass by tunnelling between modes, which this method overestimates in a crystal of weakly bound layers, chains or molecules. The solution itself came to 4.38 W/(m K), as a mean over directions. That and the figures below may be far off, and count as no values. In our tests, crystals that were too anharmonic mostly came out at 0.4 to 0.9 times their measured conductivities, but CuI at 4 times. The force constants were fitted to the forces in 70 randomly displaced supercells, with Born charges found by perturbation theory with r²SCAN.", "By direction, the solution came to 4.17 W/(m K) along a, 4.37 along b and 4.79 along c, and its principal values are 3.97, 4.37 and 4.80. The lowest lies 6° from the normal to b and c. The lowest isn't settled, since much of it is tunnelling between modes, which this method overestimates across weakly bound layers or chains. The middle principal value, 4.37, may be too high, since 99% of it is tunnelling between modes, which this method overestimates across weakly bound chains or molecules.", "The heat capacity is 2.11 MJ/(m³ K). In displacements as large as classical thermal motion's, the cubic forces are 23% of the harmonic ones. The strongest bonds set that figure, which says little of a loosely held atom. Over all the modes, most of which carry little heat, the phonons' widths are on average 73.6% of their frequencies, and would be 9.1% without four-phonon scattering. Four-phonon collisions make 67% of the scattering of those that carry the heat.", "Half of the heat is carried by phonons below 34 cm⁻¹, and nine tenths below 501, in a spectrum that reaches 3140 and whose widest gap runs from 1462 to 3025. Half is carried by free paths of over 0.50 nm, in modes that hold 0.75% of the heat capacity. Half is carried by phonons that are faster than 1.6 km/s, and half by those that live longer than 0.33 ps. These medians follow whichever modes still carry the heat, so more scattering can raise them.", "By frequency, in steps of 100 cm⁻¹ from zero, the shares of the heat are 85, 2, 0, 0, 3 and 10%. By branch, counted from the lowest at each wavevector, the first 6 carry 31, 26, 13, 3, 2 and 2%, and the other 96 together 24%.", "These are the 8 modes with the largest shares of the heat on this mesh of 175 wavevectors, each with its number of equivalent wavevectors, its frequency, speed and lifetime, and their joint share: branch 2 at q = (0, 0, 1/5), ×2, 19 cm⁻¹, 2.1 km/s, 1.5 ps, 5.6%; branch 2 at q = (1/7, 1/5, −1/5), ×4, 23 cm⁻¹, 2.3 km/s, 0.63 ps, 4.5%; branch 1 at q = (0, 1/5, 0), ×2, 6 cm⁻¹, 1.5 km/s, 3.1 ps, 4.0%; branch 1 at q = (0, 1/5, 1/5), ×4, 18 cm⁻¹, 2.1 km/s, 0.64 ps, 3.6%; branch 1 at q = (0, 1/5, 2/5), ×4, 25 cm⁻¹, 2.2 km/s, 0.61 ps, 3.0%; branch 3 at q = (0, 0, 1/5), ×2, 37 cm⁻¹, 3.6 km/s, 0.24 ps, 2.6%; branch 3 at q = (0, 1/5, 0), ×2, 19 cm⁻¹, 2.6 km/s, 0.57 ps, 2.2%; branch 3 at q = (1/7, 0, −1/5), ×2, 36 cm⁻¹, 3.5 km/s, 0.22 ps, 2.2%. The modes nearest Γ also stand for the longer waves that the mesh misses, so their shares, and those of the lowest frequencies, depend on the mesh. The four-phonon rates are sampled at random, so the lifetime and share of a mode that is scattered mostly that way can be far off.", "It would be 3% higher without four-phonon scattering, the same with one isotope of each element, and the same by relaxation times, which treat every collision as resisting the flow. Tunnelling between modes gives 99% of it, or 4.4 W/(m K), which is left out of the shares of the heat above. In grains of 100 nm, whose walls scatter every phonon, it is 4.38 W/(m K), or 100% as much. That includes 4.4 W/(m K) of tunnelling, which was calculated again with the walls' scattering added to the modes' widths. Of the heat in those grains, tunnelling aside, half is carried below 34 cm⁻¹ and nine tenths below 502, and the lowest three branches carry 70%. Tunnelling isn't calculated again for the mean values without four-phonon scattering and with one isotope of each element, but is held at 4.4 W/(m K).", "By the fitted force constants, the lowest optical mode at Γ is 42 cm⁻¹, with 60% of its kinetic energy on Cl (53% on Cl2), 19% on C (14% on C2) and 11% on Al; and the lowest mode of the waves that double the cell, at q = (0, 0, 1/2), is 15 cm⁻¹, moving the atoms mostly along b, with 44% of its kinetic energy on Cl (24% on Cl2 and 20% on Cl1), 20% on C (12% on C2), 17% on P and 13% on Al. Under 40 cm⁻¹ the fit can be off by tens of cm⁻¹, and can hide a weak instability. A mode can be low because its atoms are heavy, so these shares needn't show which atom is held most loosely.", "At 600 K its phonons are strongly damped. Heat then also shifts their frequencies, which is left out, and can change the value by a third or more. The widths and the four-phonon share may be too high, and the conductivity too low, since the crystal has stiff bonds, with phonons up to 3140 cm⁻¹, and where such bonds swing, as in a molecular ion, this method can overstate four-phonon scattering. Hydrogen's zero-point motion is large, and its effect on the force constants is left out. In our test, r²SCAN gave LiH 1.5 times its measured conductivity, and NaH 3 times a pressed pellet's.", "In its harmonic spectrum, by frozen waves, a mode at Γ or on the zone's boundary is too soft, beside the calculation's noise, to be sure of its frequency or that it's real."]}, "run_times": {"this_property": ["Drawing of randomly displaced supercells: 4 s on 4 vCPUs (AMD EPYC).", "r²SCAN+rVV10 single point, 72 runs: from 5 s (136 atoms, 2 k-points) to 34 s (170 atoms, 6 k-points) on 16 vCPUs, summing to 16 min.", "r²SCAN+rVV10 single point, 2 runs (102 atoms, 1 k-point): 21 to 23 s each on 4 vCPUs (Intel Xeon).", "r²SCAN DFPT permittivity and Born charges with their ground state (34 atoms, 24 k-points, further k-points of its own for the field's response): 12 s on 16 vCPUs (Intel Xeon).", "phono3py and FourPhonon, phonon Boltzmann transport with three-phonon scattering and randomly sampled four-phonon processes, after a fit of force constants to given forces (34 atoms, 175 three-phonon q-points): 12 min on 16 vCPUs (Intel Xeon).", "Together these used 7.4 vCPU-hours."]}}